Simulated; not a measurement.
{"formula": "Ba5As3", "space_group": "P6_3/mcm", "property": "Bader charges", "method": {"name": "r²SCAN+rVV10, with Bader's analysis of the density", "program": "our DFT code", "known_error": "In our tests on over 100 crystals, our DFT code's and VASP's mean charges of an element differed by 0.01 e in the median, and by about 0.3 e at most, in perchlorates, where our DFT code's match a calculation with all the electrons."}, "notes": ["Sites are numbered by element in the order of the structure's list, and are given only where an element's atoms differ by 0.05 e or more.", "A Bader charge is not an oxidation state: in a salt it's usually smaller, and in an alloy it also counts how the atoms share the space.", "Our own script averages the atoms' charges, and gives any maximum of the density on a bond between two like atoms of a non-metal or metalloid to those atoms.", "The remaining notes are on the crystal's structure and ground state.", "r²SCAN+rVV10 can choose the wrong magnetic order, or give one to a crystal that really has none."], "caution": "The crystal's structure or ground state is in some doubt; see the notes after the results.", "values": {"mean_charges_e": {"Ba": 1.18, "As": -1.87}, "charges_of_unlike_sites_e": {"Ba1": 1.25, "Ba2": 1.14}, "mean_basin_volumes_Å3": {"Ba": 31.3, "As": 43.6}, "electrons_outside_the_atoms_per_formula_unit": 0.3}, "structure": {"cell": {"a": 9.472, "c": 7.598}, "sites": [["Ba", "4d", "1/3", "2/3", 0], ["Ba", "6g", 0.2574, 0, 0.25], ["As", "6g", 0.6079, 0, 0.25]], "relaxed_in": "r²SCAN+rVV10", "starting_structure": "a calculated one from the Materials Project"}, "ground_state": {"method": "r²SCAN+rVV10", "program": "our DFT code", "energy_above_hull_meV_per_atom": 0, "magnetic_order": "ferromagnetic", "kind_of_order_is_decided_in_this_method": false}, "notes_on_the_results": {"notes": ["The density has maxima away from the nuclei, whose 0.30 electrons per formula unit belong to no atom.", "The basins leave out 3% of the cell, where the density is under 0.001 electrons per bohr³ or belongs to no atom.", "The remaining notes are on the crystal's structure and ground state.", "In r²SCAN+rVV10, a gap as narrow as this crystal's is often half the real one, or less."]}, "run_times": {"this_property": ["Our DFT code, r²SCAN+rVV10 single point with Bader charges (16 atoms, 80 k-points, spin-polarised): 37 s on 16 vCPUs (AMD EPYC)."]}}